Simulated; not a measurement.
{"property": "core-level binding energies and their shifts (XPS)", "surface": "α-cristobalite SiO₂(101) with 4.9 single silanols per nm²", "species": "BrF3 (bromine trifluoride), adsorbed whole. Its Br is near enough to the surface's O for a long or partial bond. It accepts 2 hydrogen bonds.", "structure_from": "r²SCAN+rVV10 in our DFT code relaxed it, after a search with a learned potential. It's the lowest structure found in which the adsorbate stays whole, and its reactions, which may lead lower, weren't searched for. In that functional it lies at -0.90 eV from the clean slab and the free adsorbate.", "series": ["Core levels after adsorption of fluorinating gases on α-cristobalite SiO₂(101) with 4.9 single silanols per nm², changing the gas", "Core levels after adsorption of the compounds MF3 on α-cristobalite SiO₂(101) with 4.9 single silanols per nm², changing the central atom M", "Core levels after adsorption of BrF3 on the metals, nitrides and oxides that meet in selective deposition, changing the surface"], "slab": "The slab was cut from the bulk crystal, with two sheets of tetrahedra. Its lowest layers are held at the bulk's places, and their cut bonds are capped with H. Its top was annealed with the learned potential PET-MAD-S 1.6, and r²SCAN+rVV10 then chose among several forms. Here its cell has 64 O, 32 Si, 16 H, Br and 3 F in all, on 1.63 nm², which makes 0.61 of the added species per nm².", "definition": "A binding energy is the energy that takes one electron out of that atom's core shell, with the other electrons relaxed and the nuclei held, as in the main line of an X-ray photoelectron spectrum (XPS). It counts from the clean face's vacuum level, with the substrate's own lines held where they are on the clean face, as spectra are aligned in practice. A measured spectrum counts from the sample's Fermi level, and so lies several eV lower, so it's the distances between the lines here, the substrate's included, that compare with one. A shift is this line less the other, so that a positive one is a higher binding energy. Its initial-state part is the change in the depth of the shell's Kohn–Sham level without a hole, and its final-state part is the rest, which is negative where the hole is better screened. Satellites, multiplets and vibrations are left out.", "method": "Plane-wave PAW DFT in VASP 6.6.1, in r²SCAN, HSE06 and PBEsol, all on that one structure, with a cutoff of 450 eV, real-space projectors, Gaussian smearing of 0.05 eV, the Γ point, and the Coulomb kernel cut off across the vacuum. The PAW files are O, Si_GW, H, Br_GW and F. Each energy is the difference of two self-consistent total energies, with and without the hole (ΔSCF). The hole is spherical and has no spin, and the rest of the core is frozen. The runs have no spin. The electron leaves the slab. Our own classical correction turns the thin slab, with a hole in every cell, into a thick solid with one hole. It treats the hole as a charge in a layered dielectric (after Komsa and Pasquarello, Phys. Rev. Lett. 110, 095505, 2013), whose permittivity is the slab's own answer to a field in r²SCAN. With a hole the bands' fillings are held, with few or no empty bands, so VASP's warnings of too few bands and of their order are expected. The energy is minimised until a step gains under 3 meV, or for at most 16 steps (twice, if those still gain over 30), in PBEsol from the ground state's orbitals, and then in each other functional from the last one's. That aims at the state which grows out of the ground state, though where the hole pulls an empty level down, electrons can drift into it. Charges are Bader's, from critic2, and count the hole's own. They're only a rough guide to a shift, since a hole makes its atom's basin swell, and the border between two atoms of one element moves easily. So a species' gain of Bader electrons overstates what the hole draws from the slab, most of all where its atom is bonded to the surface. A bond here is a distance within about 0.4 Å of the sum of two covalent radii.", "scale": "The calculation gives only differences, so each functional is made to match one measured line of each element, which no shift depends on: Br 3d5/2 at 77.36 eV in HBr gas (as given by Beach, 1985); F 1s at 694.31 eV in HF gas (as given by Beach, 1985); O 1s at 539.9 eV in H2O gas (as given by Ozaki et al., 2016); Si 2p3/2 at 107.1 eV in SiH4 gas (our estimate from the 107.3 eV that Ozaki et al., 2016 give for Si 2p, which we take for the doublet's centre).", "known_errors": "Our lab check was on OH, water and small molecules on oxides, half of them on TiO₂. r²SCAN missed 14 measured shifts between two lines of one element in one sample by 0.30 eV on average, or 11% of their mean size (HSE06 by 0.31 eV and PBEsol by 0.29 eV), and by 1.1 at most, and had the right sign in 14 of the 14 of 0.2 eV or more. It missed 4 distances between lines of unlike elements by 0.34 eV on average, or 0.16% (HSE06 by 0.26 eV and PBEsol by 0.53 eV), and by 0.5 at most. That met our own marks. It had no case like this one, with such a species on this sort of substrate, so these values' errors may be larger. On the molecules by which we chose the PAW files, r²SCAN's shifts differed on average from those of all-electron PySCF, whose whole core relaxes, by 0.08 eV for Br (3%; 4 molecules; 0.01 eV in the final-state part alone), 0.03 eV for F (3%; 8 molecules; 0.01 eV in the final-state part alone), 0.03 eV for O (2%; 8 molecules; 0.05 eV in the final-state part alone) and 0.18 eV for Si (7%; 6 molecules; 0.11 eV in the final-state part alone). In tests on a few insulators and semiconductors, a line moved by 0.03 eV on average and 0.16 at most with the holes twice as far apart, at the same coverage (21 holes, in PBEsol); by 0.03 eV on average and 0.10 at most with a thicker slab (9 holes, in PBEsol); by 0.01 eV on average and 0.08 at most with a finer k-mesh (15 holes, in PBEsol); by 0.03 eV on average and 0.13 at most with a cutoff of 600 eV and exact projectors (9 holes, in r²SCAN). Between our thin slabs of one compound, the distance of the substrate's own lines from each other varies by up to about 0.4 eV (0.7 in SrTiO₃). No shift of a surface species from a free molecule was checked against measurements, and such a one also has the error of the face's vacuum level. The lines are for this coverage, and include the field of the species in the other cells. In three PBEsol tests outside metals, a quarter of the coverage moved a line by 0.14 to 0.37 eV, or 14 to 27% of the species' change to the vacuum level. A line also depends on its structure: bonds 0.02 Å shorter moved one molecule's Hf 4f by 0.22 eV.", "substrate": {"about": "Its own lines are of a hole on one atom near the clean slab's middle, which is only 4 Å under its outermost atoms, moved by their initial-state shifts to the mean of that element's atoms there.", "binding_energy_eV": {"Si 2p3/2": {"r²SCAN": 108.64, "HSE06": 108.69, "PBEsol": 108.4}, "O 1s": {"r²SCAN": 537.97, "HSE06": 537.95, "PBEsol": 537.94}}, "electronic_permittivity_in_the_slab's_middle_in_r²SCAN": 2.2, "change_of_the_vacuum_level_from_the_clean_face's_in_r²SCAN_eV": 0.1}, "lines": [{"line": "Br 3d5/2", "atom": "Br1", "which_is": "Br in BrF3 (which has no bond to the surface), bonded to 3 F", "atoms_like_it_with_itself": 1, "bond_lengths_ang": {"F": [1.76, 1.81, 1.95]}, "height_over_the_clean_face's_outermost_heavy_atom_ang": 1.2, "rerun": "So r²SCAN and HSE06 were run again from r²SCAN's own ground state, which stops sooner, with less of that transfer, and those are the values here. Where a transfer is real, the first value may be the better one. PBEsol's correction for the images takes the new dipole too. At first r²SCAN gave 80.45 eV.", "doubt": "Its energy was slow to settle, probably as electrons drifted into a level that the hole pulls down. So every functional's value may include some or all of that transfer, and a measured line may be split, or lie higher. ", "binding_energy_eV": {"r²SCAN": 80.6, "HSE06": 81.03, "PBEsol": 80.26}, "shifts": [{"from": "free BrF3's Br bonded to 3 F", "eV": {"r²SCAN": -1.45, "HSE06": -1.29, "PBEsol": -1.56}, "initial-state_part_in_r²SCAN_eV": -0.1, "final-state_part_in_r²SCAN_eV": -1.35}], "in_r²SCAN": {"bader_charge_without_and_with_the_hole_e": [1.54, 1.64], "species'_gain_of_bader_electrons_with_the_hole": 0.34, "correction_for_the_hole's_images_already_included_eV": 2.13}}, {"line": "F 1s", "atom": "F2", "which_is": "F in BrF3 (which has no bond to the surface), bonded to Br", "atoms_like_it_with_itself": 2, "bond_lengths_ang": {"Br": [1.95]}, "hydrogen_bonds": ["accepted from O, 1.77 Å from the H", "accepted from O, 1.81 Å from the H"], "height_over_the_clean_face's_outermost_heavy_atom_ang": 1.2, "binding_energy_eV": {"r²SCAN": 690.73, "HSE06": 690.64, "PBEsol": 690.78}, "shifts": [{"from": "free BrF3's F bonded to Br (the mean of 2 such atoms, at 691.93 eV in r²SCAN)", "eV": {"r²SCAN": -1.2, "HSE06": -1.18, "PBEsol": -1.24}, "initial-state_part_in_r²SCAN_eV": -0.18, "final-state_part_in_r²SCAN_eV": -1.02}], "in_r²SCAN": {"bader_charge_without_and_with_the_hole_e": [-0.63, 0.01], "species'_gain_of_bader_electrons_with_the_hole": 0.16, "range_of_the_like_atoms'_initial-state_shifts_from_this_one_eV": [0.0, 0.49], "correction_for_the_hole's_images_already_included_eV": 2.16}}, {"line": "F 1s", "atom": "F3", "which_is": "F in BrF3 (which has no bond to the surface), bonded to Br", "atoms_like_it_with_itself": 1, "bond_lengths_ang": {"Br": [1.76]}, "height_over_the_clean_face's_outermost_heavy_atom_ang": 2.3, "rerun": "So r²SCAN and HSE06 were run again from r²SCAN's own ground state, which stops sooner, with less of that transfer, and those are the values here. Where a transfer is real, the first value may be the better one. PBEsol's correction for the images takes the new dipole too. At first r²SCAN gave 692.05 eV.", "doubt": "Its energy was slow to settle, probably as electrons drifted into a level that the hole pulls down. So every functional's value may include some or all of that transfer, and a measured line may be split, or lie higher. ", "binding_energy_eV": {"r²SCAN": 692.17, "HSE06": 692.29, "PBEsol": 692.02}, "shifts": [{"from": "free BrF3's F bonded to Br (the one at 693.90 eV in r²SCAN, 1.74 Å from its heavy neighbour)", "eV": {"r²SCAN": -1.73, "HSE06": -1.66, "PBEsol": -1.78}, "initial-state_part_in_r²SCAN_eV": -0.44, "final-state_part_in_r²SCAN_eV": -1.29}], "in_r²SCAN": {"bader_charge_without_and_with_the_hole_e": [-0.48, 0.09], "species'_gain_of_bader_electrons_with_the_hole": 0.3, "correction_for_the_hole's_images_already_included_eV": 2.19}}], "agreement_of_the_functionals": {"shifts_whose_sign_they_agree_on": 3, "shifts_whose_sign_they_disagree_on": 0, "their_mean_span": "0.15 eV, or 10% of the shifts' mean size"}, "structure": {"about": "In Å, with z along the outward normal. The atoms with lines are numbered, and the rest of the species and the slab's nearest atoms follow.", "cell_ang": [[12.857, 0.0, 0.0], [-2.052, 12.692, 0.0], [0.0, 0.0, 21.0]], "atoms": ["Br1 0.00 0.00 0.00", "F2 -0.19 1.94 -0.02", "F3 -1.40 -0.03 1.06", "F 0.08 -1.81 0.08", "H -1.49 2.81 -0.85", "H 1.03 3.06 -0.76", "O 1.83 0.03 -1.49", "O -1.98 3.30 -1.53", "O 1.73 3.65 -1.06", "H 2.73 0.18 -1.15", "O -1.24 1.23 -3.04", "O 0.12 -0.94 -3.24", "Si 1.66 -0.59 -3.02", "Si -2.10 2.60 -2.99"]}, "run_times": ["the ground state of a slab in VASP, in PBEsol and then r²SCAN and then HSE06, with its answer to a field (116 atoms): 1,025 s on 16 vCPUs (Intel Xeon).", "a core hole of a slab in VASP, in PBEsol and then r²SCAN and then HSE06, 3 runs (116 atoms): 622 to 1,220 s each on 16 vCPUs (AMD EPYC, Intel Xeon).", "a core hole of a slab in VASP, in r²SCAN and then HSE06, 2 runs (116 atoms): 920 to 1,257 s each on 16 vCPUs (AMD EPYC)."]}